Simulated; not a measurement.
{"material": "monolayer MoSSe (S side down) on Rh(110)", "family": "contacts to monolayer semiconductors", "design": {"channel": "S-down-MoSSe", "contact": "Rh", "face": "(110)"}, "system": "monolayer MoSSe (S side down) on Rh(110)", "channel": "MoSSe (S side down)", "contact": "Rh", "contact_structure": "fcc", "contact_face": "(110)", "method": "One unstrained sheet on a slab of the contact, relaxed in r²SCAN+rVV10 by our DFT code, with 0.1 eV of Gaussian smearing, from a structure that the learned potential PET-MAD had chosen and relaxed. The Fermi level and the electrostatic potential are from r²SCAN+rVV10 single points in our DFT code. The work of separation is from r²SCAN+rVV10 single points on the whole and its two parts, in our DFT code. The free sheet's HSE06 band edges, from our DFT code, with corrections for spin–orbit coupling and the k-mesh from r²SCAN+rVV10 in VASP 6.6.1 (our patched build), are placed by the electrostatic potential at the sheet's innermost atoms. The values are the cells' weighted mean. The sheet can shift the work function even of this contact's underside, so that is taken from a single point on each bare slab, with the contact's atoms left in place, in r²SCAN+rVV10 in our DFT code. The change in the vacuum level is counted from that bare underside too, so it includes any change that the sheet makes by moving the contact's top atoms.", "check_against_measurements": {"summary": "Against published spectra of 18 monolayers on clean conductors (such as those of Bruix et al.), hole barriers were 0.20 eV off (root mean square, and 0.64 at worst), and the change from one channel to another 0.13 eV off, while three monolayer transistors' electron barriers (Xing et al. and Liu et al.) were 0.16 to 0.63 eV under the calculated ones. The change from one contact to another is much less sure: in those spectra it was 0.23 eV off, no better than predicting no change (0.20), and in devices, mostly of thicker flakes that were calculated as one sheet, it was 0.34 eV off against 0.42, a gain that rests on one laboratory's series, with only 5 of 14 large calculated changes measured at half their size or more. One more measured contact gave no result, as its relaxation didn't settle. A later comparison, with one spectrum each of MoSSe, WSSe, PtTe₂, phosphorene, arsenene and PbI₂ (such as that of Sakano et al.), was worse: their hole barriers were 0.38 eV off (0.73 for phosphorene), and a change of channel 0.41 eV, against 0.73 for predicting none. Beyond those, only the dichalcogenides of Mo and W, PtSe₂, InSe and GaSe were compared. The other properties, the metallic compounds and most of the other contacts weren't.", "properties": {"electron barrier": {"bar": "missed, with an error of 0.23 eV in a change of contact in spectra, against 0.20 for predicting no change, though it met the bar in devices and, over all the spectra, for a change of channel", "least_change_taken_as_resolved": "0.45 eV"}, "hole barrier": {"bar": "missed, with an error of 0.23 eV in a change of contact in spectra, against 0.20 for predicting no change, though it met the bar in devices and, over all the spectra, for a change of channel", "least_change_taken_as_resolved": "0.45 eV"}}, "failed": {"a barrier's change between two contacts, against spectra": "an error in a change of 0.23 eV, against a bar of 0.40 and 0.20 for predicting no change, though it beat that against devices"}}, "limits": "This is an ideal, clean and static contact to an undoped sheet, unlike a metal that is evaporated straight onto one. The free sheet's edges are moved rigidly, which leaves out the contact's screening of the gap and the mixing of their states. Barriers read from transistors can be far lower. Only pure Fe, Co and Ni have spin, and no charge density wave is looked for, though a contact's free top layer can relax into one. A thin slab's work function and the change in its vacuum level swing with its thickness, and the sheet can settle differently on each slab. Here the two slabs' changes are 0.12 eV apart (2.7% of the work function).", "notes": ["its edges are moved with the potential at its middle, so once carriers enter a band that lies on one side, the barriers can be off by about 0.3 eV"], "caution": "Some of these results are doubtful; see the notes after them.", "definitions": "The electron barrier is the sheet's conduction edge less the Fermi level, and the hole barrier the Fermi level less its valence edge. The spacing is between the two facing planes of atoms. The work of separation parts the two without letting either relax.", "free_sheet": {"structure": "Janus 2H", "lattice_A": [3.237, 3.237], "ionisation_energy_eV": 6.376, "electron_affinity_eV": 4.429}, "values": {"electron_barrier_eV": 0.71, "hole_barrier_eV": 1.237, "work_function_of_slab_underside_eV": 4.668, "vacuum_level_change_on_adding_sheet_eV": -0.328, "rigid_work_of_separation_J_per_m2": 1.738, "spacing_between_outer_planes_A": 2.077}, "cells": [{"contact_thickness": "6 planes", "contact_strains": [0.0326, -0.0376], "area_A2": 90.72, "weight": 0.5, "values": {"electron_barrier_eV": 0.68, "hole_barrier_eV": 1.267, "work_function_of_slab_underside_eV": 4.583, "vacuum_level_change_on_adding_sheet_eV": -0.265, "rigid_work_of_separation_J_per_m2": 1.749, "spacing_between_outer_planes_A": 2.103}, "largest_force_eV_per_A": 0.036, "structure_from_learned_potential": {"cell_A": [[-1.618, 8.409, 0.0], [-9.71, -5.606, 0.0], [0.0, 0.0, 25.94]], "symbols": ["Mo", "S", "Se", "Mo", "S", "Se", "Mo", "S", "Se", "Mo", "S", "Se", "Mo", "S", "Se", "Mo", "S", "Se", "Mo", "S", "Se", "Mo", "S", "Se", "Mo", "S", "Se", "Mo", "S", "Se", "Rh", "Rh", "Rh", "Rh", "Rh", "Rh", "Rh", "Rh", "Rh", "Rh", "Rh", "Rh", "Rh", "Rh", "Rh", "Rh", "Rh", "Rh", "Rh", "Rh", "Rh", "Rh", "Rh", "Rh", "Rh", "Rh", "Rh", "Rh", "Rh", "Rh", "Rh", "Rh", "Rh", "Rh", "Rh", "Rh", "Rh", "Rh", "Rh", "Rh", "Rh", "Rh", "Rh", "Rh", "Rh", "Rh", "Rh", "Rh", "Rh", "Rh", "Rh", "Rh", "Rh", "Rh"], "positions_A": [[-12.423, -2.814, 17.191], [-12.464, -0.904, 15.578], [-12.416, -0.932, 18.843], [-14.058, -0.019, 17.191], [-14.07, 1.854, 15.684], [-14.022, 1.833, 18.91], [-9.193, -2.793, 17.201], [-9.143, -0.893, 15.668], [-9.207, -0.911, 18.856], [-10.819, 0.022, 17.148], [-10.827, 1.948, 15.651], [-10.812, 1.862, 18.865], [-12.439, 2.814, 17.213], [-12.42, 4.675, 15.66], [-12.431, 4.685, 18.888], [-7.531, -0.017, 17.221], [-7.564, 1.864, 15.724], [-7.578, 1.863, 18.886], [-9.206, 2.838, 17.202], [-9.211, 4.698, 15.642], [-9.212, 4.68, 18.906], [-4.325, -0.034, 17.262], [-4.313, 1.79, 15.674], [-4.303, 1.862, 18.914], [-5.932, 2.764, 17.224], [-5.998, 4.611, 15.693], [-5.952, 4.648, 18.888], [-7.586, 5.599, 17.228], [-7.485, 7.42, 15.665], [-7.568, 7.454, 18.94], [-2.354, 5.913, 13.521], [-6.754, 4.379, 13.532], [-3.028, 3.433, 13.538], [-7.542, 1.872, 13.493], [-3.822, 0.993, 13.522], [0.045, -0.052, 13.518], [-8.337, -0.633, 13.53], [-4.619, -1.479, 13.579], [-8.862, -3.184, 13.602], [-2.274, -0.769, 12.23], [-6.743, -2.337, 12.236], [-4.592, 5.157, 12.239], [-9.058, 3.576, 12.209], [-5.302, 2.654, 12.207], [-1.506, 1.702, 12.229], [-9.803, 1.084, 12.206], [-6.05, 0.163, 12.202], [-0.798, 4.185, 12.236], [-3.776, 0.934, 10.928], [-8.272, -0.623, 10.928], [-4.495, -1.557, 10.928], [-8.991, -3.114, 10.928], [-6.833, 4.36, 10.928], [-3.057, 3.426, 10.928], [-9.71, -5.606, 10.928], [-7.552, 1.869, 10.928], [-2.338, 5.918, 10.928], [-5.304, 2.647, 9.551], [-9.8, 1.09, 9.551], [-6.024, 0.156, 9.551], [-10.519, -1.402, 9.551], [-6.743, -2.336, 9.551], [-4.585, 5.139, 9.551], [-1.528, 1.713, 9.551], [-9.081, 3.582, 9.551], [-2.248, -0.779, 9.551], [-6.833, 4.36, 8.184], [0.0, 0.0, 8.184], [-7.552, 1.869, 8.184], [-2.338, 5.918, 8.184], [-8.272, -0.623, 8.184], [-4.495, -1.557, 8.184], [-3.057, 3.426, 8.184], [-8.991, -3.114, 8.184], [-3.776, 0.934, 8.184], [-6.743, -2.336, 7.0], [-1.528, 1.713, 7.0], [-9.081, 3.582, 7.0], [-2.248, -0.779, 7.0], [-9.8, 1.09, 7.0], [-6.024, 0.156, 7.0], [-4.585, 5.139, 7.0], [-10.519, -1.402, 7.0], [-5.304, 2.647, 7.0]]}, "structure_after_dft": {"cell_A": [[-1.618, 8.409, 0.0], [-9.71, -5.606, 0.0], [0.0, 0.0, 25.94]], "symbols": ["Mo", "S", "Se", "Mo", "S", "Se", "Mo", "S", "Se", "Mo", "S", "Se", "Mo", "S", "Se", "Mo", "S", "Se", "Mo", "S", "Se", "Mo", "S", "Se", "Mo", "S", "Se", "Mo", "S", "Se", "Rh", "Rh", "Rh", "Rh", "Rh", "Rh", "Rh", "Rh", "Rh", "Rh", "Rh", "Rh", "Rh", "Rh", "Rh", "Rh", "Rh", "Rh", "Rh", "Rh", "Rh", "Rh", "Rh", "Rh", "Rh", "Rh", "Rh", "Rh", "Rh", "Rh", "Rh", "Rh", "Rh", "Rh", "Rh", "Rh", "Rh", "Rh", "Rh", "Rh", "Rh", "Rh", "Rh", "Rh", "Rh", "Rh", "Rh", "Rh", "Rh", "Rh", "Rh", "Rh", "Rh", "Rh"], "positions_A": [[-12.405, -2.81, 17.146], [-12.463, -0.888, 15.521], [-12.409, -0.924, 18.802], [-14.053, -0.008, 17.147], [-14.091, 1.86, 15.641], [-14.015, 1.835, 18.887], [-9.192, -2.789, 17.164], [-9.111, -0.878, 15.644], [-9.215, -0.902, 18.833], [-10.811, 0.034, 17.1], [-10.816, 1.972, 15.619], [-10.815, 1.87, 18.836], [-12.444, 2.822, 17.172], [-12.406, 4.679, 15.616], [-12.43, 4.687, 18.857], [-7.518, -0.006, 17.209], [-7.548, 1.862, 15.686], [-7.569, 1.873, 18.882], [-9.19, 2.841, 17.179], [-9.201, 4.694, 15.614], [-9.222, 4.686, 18.888], [-4.325, -0.038, 17.242], [-4.299, 1.774, 15.648], [-4.287, 1.87, 18.885], [-5.928, 2.764, 17.196], [-6.018, 4.606, 15.668], [-5.939, 4.655, 18.866], [-7.594, 5.604, 17.212], [-7.49, 7.42, 15.65], [-7.561, 7.451, 18.93], [-2.362, 5.893, 13.51], [-6.705, 4.391, 13.52], [-3.037, 3.444, 13.542], [-7.544, 1.862, 13.486], [-3.848, 1.017, 13.525], [0.05, -0.09, 13.505], [-8.395, -0.658, 13.521], [-4.569, -1.476, 13.557], [-8.916, -3.204, 13.581], [-2.268, -0.766, 12.25], [-6.745, -2.336, 12.248], [-4.586, 5.157, 12.232], [-9.066, 3.577, 12.227], [-5.306, 2.656, 12.203], [-1.521, 1.697, 12.249], [-9.797, 1.08, 12.206], [-6.035, 0.161, 12.215], [-0.808, 4.183, 12.226], [-3.776, 0.934, 10.924], [-8.272, -0.623, 10.924], [-4.495, -1.557, 10.924], [-8.991, -3.114, 10.924], [-6.833, 4.36, 10.924], [-3.057, 3.426, 10.924], [-9.71, -5.606, 10.924], [-7.552, 1.869, 10.924], [-2.338, 5.918, 10.924], [-5.304, 2.647, 9.573], [-9.8, 1.09, 9.573], [-6.024, 0.156, 9.573], [-10.519, -1.402, 9.573], [-6.743, -2.336, 9.573], [-4.585, 5.139, 9.573], [-1.528, 1.713, 9.573], [-9.081, 3.582, 9.573], [-2.248, -0.779, 9.573], [-6.833, 4.36, 8.208], [0.0, 0.0, 8.208], [-7.552, 1.869, 8.208], [-2.338, 5.918, 8.208], [-8.272, -0.623, 8.208], [-4.495, -1.557, 8.208], [-3.057, 3.426, 8.208], [-8.991, -3.114, 8.208], [-3.776, 0.934, 8.208], [-6.743, -2.336, 7.027], [-1.528, 1.713, 7.027], [-9.081, 3.582, 7.027], [-2.248, -0.779, 7.027], [-9.8, 1.09, 7.027], [-6.024, 0.156, 7.027], [-4.585, 5.139, 7.027], [-10.519, -1.402, 7.027], [-5.304, 2.647, 7.027]]}}, {"contact_thickness": "7 planes", "contact_strains": [0.0326, -0.0376], "area_A2": 90.72, "weight": 0.5, "values": {"electron_barrier_eV": 0.74, "hole_barrier_eV": 1.207, "work_function_of_slab_underside_eV": 4.753, "vacuum_level_change_on_adding_sheet_eV": -0.39, "rigid_work_of_separation_J_per_m2": 1.727, "spacing_between_outer_planes_A": 2.05}, "largest_force_eV_per_A": 0.029, "structure_from_learned_potential": {"cell_A": [[-1.618, 8.409, 0.0], [-9.71, -5.606, 0.0], [0.0, 0.0, 27.286]], "symbols": ["Mo", "S", "Se", "Mo", "S", "Se", "Mo", "S", "Se", "Mo", "S", "Se", "Mo", "S", "Se", "Mo", "S", "Se", "Mo", "S", "Se", "Mo", "S", "Se", "Mo", "S", "Se", "Mo", "S", "Se", "Rh", "Rh", "Rh", "Rh", "Rh", "Rh", "Rh", "Rh", "Rh", "Rh", "Rh", "Rh", "Rh", "Rh", "Rh", "Rh", "Rh", "Rh", "Rh", "Rh", "Rh", "Rh", "Rh", "Rh", "Rh", "Rh", "Rh", "Rh", "Rh", "Rh", "Rh", "Rh", "Rh", "Rh", "Rh", "Rh", "Rh", "Rh", "Rh", "Rh", "Rh", "Rh", "Rh", "Rh", "Rh", "Rh", "Rh", "Rh", "Rh", "Rh", "Rh", "Rh", "Rh", "Rh", "Rh", "Rh", "Rh", "Rh", "Rh", "Rh", "Rh", "Rh", "Rh"], "positions_A": [[-9.662, -2.953, 18.542], [-9.598, -1.07, 16.972], [-9.683, -1.079, 20.207], [-11.274, -0.16, 18.48], [-11.321, 1.77, 16.934], [-11.287, 1.693, 20.176], [-6.436, -2.95, 18.571], [-6.4, -1.118, 17.015], [-6.439, -1.105, 20.286], [-8.023, -0.164, 18.566], [-8.009, 1.728, 17.055], [-8.058, 1.714, 20.229], [-9.673, 2.661, 18.522], [-9.665, 4.557, 17.009], [-9.679, 4.504, 20.23], [-4.818, -0.19, 18.599], [-4.748, 1.63, 17.035], [-4.781, 1.688, 20.286], [-6.391, 2.609, 18.583], [-6.445, 4.464, 17.068], [-6.421, 4.494, 20.243], [-1.595, -0.171, 18.527], [-1.581, 1.707, 17.02], [-1.55, 1.684, 20.235], [-3.178, 2.613, 18.58], [-3.203, 4.477, 16.958], [-3.154, 4.512, 20.206], [-4.807, 5.408, 18.546], [-4.882, 7.255, 17.009], [-4.793, 7.276, 20.238], [-2.313, 5.917, 14.967], [-6.79, 4.37, 14.859], [-3.053, 3.456, 14.856], [-7.58, 1.867, 14.857], [-3.888, 1.019, 14.92], [-0.01, -0.017, 14.839], [-8.298, -0.656, 14.961], [-4.446, -1.514, 14.934], [-8.886, -3.19, 14.934], [-2.27, -0.764, 13.608], [-6.722, -2.334, 13.595], [-4.573, 5.153, 13.587], [-9.071, 3.577, 13.561], [-5.32, 2.656, 13.557], [-1.534, 1.714, 13.579], [-9.805, 1.076, 13.589], [-6.046, 0.153, 13.59], [-0.781, 4.189, 13.603], [-3.776, 0.934, 12.248], [-8.272, -0.623, 12.248], [-4.495, -1.557, 12.248], [-8.991, -3.114, 12.248], [-6.833, 4.36, 12.248], [-3.057, 3.426, 12.248], [-9.71, -5.606, 12.248], [-7.552, 1.869, 12.248], [-2.338, 5.918, 12.248], [-5.304, 2.647, 10.92], [-9.8, 1.09, 10.92], [-6.024, 0.156, 10.92], [-10.519, -1.402, 10.92], [-6.743, -2.336, 10.92], [-4.585, 5.139, 10.92], [-1.528, 1.713, 10.92], [-9.081, 3.582, 10.92], [-2.248, -0.779, 10.92], [-6.833, 4.36, 9.565], [0.0, 0.0, 9.565], [-7.552, 1.869, 9.565], [-2.338, 5.918, 9.565], [-8.272, -0.623, 9.565], [-4.495, -1.557, 9.565], [-3.057, 3.426, 9.565], [-8.991, -3.114, 9.565], [-3.776, 0.934, 9.565], [-6.743, -2.336, 8.215], [-1.528, 1.713, 8.215], [-9.081, 3.582, 8.215], [-2.248, -0.779, 8.215], [-9.8, 1.09, 8.215], [-6.024, 0.156, 8.215], [-4.585, 5.139, 8.215], [-10.519, -1.402, 8.215], [-5.304, 2.647, 8.215], [-8.272, -0.623, 7.0], [-3.057, 3.426, 7.0], [-8.991, -3.114, 7.0], [-3.776, 0.934, 7.0], [0.0, 0.0, 7.0], [-7.552, 1.869, 7.0], [-4.495, -1.557, 7.0], [-2.338, 5.918, 7.0], [-6.833, 4.36, 7.0]]}, "structure_after_dft": {"cell_A": [[-1.618, 8.409, 0.0], [-9.71, -5.606, 0.0], [0.0, 0.0, 27.286]], "symbols": ["Mo", "S", "Se", "Mo", "S", "Se", "Mo", "S", "Se", "Mo", "S", "Se", "Mo", "S", "Se", "Mo", "S", "Se", "Mo", "S", "Se", "Mo", "S", "Se", "Mo", "S", "Se", "Mo", "S", "Se", "Rh", "Rh", "Rh", "Rh", "Rh", "Rh", "Rh", "Rh", "Rh", "Rh", "Rh", "Rh", "Rh", "Rh", "Rh", "Rh", "Rh", "Rh", "Rh", "Rh", "Rh", "Rh", "Rh", "Rh", "Rh", "Rh", "Rh", "Rh", "Rh", "Rh", "Rh", "Rh", "Rh", "Rh", "Rh", "Rh", "Rh", "Rh", "Rh", "Rh", "Rh", "Rh", "Rh", "Rh", "Rh", "Rh", "Rh", "Rh", "Rh", "Rh", "Rh", "Rh", "Rh", "Rh", "Rh", "Rh", "Rh", "Rh", "Rh", "Rh", "Rh", "Rh", "Rh"], "positions_A": [[-9.666, -2.95, 18.487], [-9.586, -1.064, 16.918], [-9.68, -1.069, 20.151], [-11.26, -0.143, 18.419], [-11.307, 1.792, 16.874], [-11.279, 1.701, 20.134], [-6.424, -2.945, 18.525], [-6.38, -1.122, 16.947], [-6.437, -1.101, 20.239], [-8.01, -0.16, 18.512], [-7.982, 1.741, 17.011], [-8.053, 1.717, 20.193], [-9.663, 2.668, 18.475], [-9.66, 4.566, 16.962], [-9.678, 4.517, 20.188], [-4.813, -0.186, 18.558], [-4.733, 1.63, 16.996], [-4.767, 1.69, 20.248], [-6.378, 2.617, 18.548], [-6.438, 4.467, 17.024], [-6.408, 4.507, 20.213], [-1.585, -0.16, 18.48], [-1.587, 1.71, 16.975], [-1.541, 1.691, 20.202], [-3.166, 2.618, 18.538], [-3.199, 4.488, 16.894], [-3.139, 4.528, 20.159], [-4.796, 5.422, 18.5], [-4.879, 7.265, 16.963], [-4.783, 7.289, 20.203], [-2.337, 5.918, 15.019], [-6.763, 4.363, 14.851], [-3.037, 3.452, 14.865], [-7.615, 1.861, 14.85], [-3.897, 1.026, 14.92], [-0.03, -0.034, 14.824], [-8.3, -0.67, 14.959], [-4.455, -1.503, 14.933], [-8.904, -3.213, 14.934], [-2.275, -0.769, 13.612], [-6.715, -2.339, 13.611], [-4.572, 5.152, 13.591], [-9.075, 3.584, 13.571], [-5.317, 2.651, 13.557], [-1.537, 1.712, 13.598], [-9.808, 1.073, 13.581], [-6.056, 0.158, 13.601], [-0.783, 4.186, 13.612], [-3.776, 0.934, 12.251], [-8.272, -0.623, 12.251], [-4.495, -1.557, 12.251], [-8.991, -3.114, 12.251], [-6.833, 4.36, 12.251], [-3.057, 3.426, 12.251], [-9.71, -5.606, 12.251], [-7.552, 1.869, 12.251], [-2.338, 5.918, 12.251], [-5.304, 2.647, 10.935], [-9.8, 1.09, 10.935], [-6.024, 0.156, 10.935], [-10.519, -1.402, 10.935], [-6.743, -2.336, 10.935], [-4.585, 5.139, 10.935], [-1.528, 1.713, 10.935], [-9.081, 3.582, 10.935], [-2.248, -0.779, 10.935], [-6.833, 4.36, 9.592], [0.0, 0.0, 9.592], [-7.552, 1.869, 9.592], [-2.338, 5.918, 9.592], [-8.272, -0.623, 9.592], [-4.495, -1.557, 9.592], [-3.057, 3.426, 9.592], [-8.991, -3.114, 9.592], [-3.776, 0.934, 9.592], [-6.743, -2.336, 8.238], [-1.528, 1.713, 8.238], [-9.081, 3.582, 8.238], [-2.248, -0.779, 8.238], [-9.8, 1.09, 8.238], [-6.024, 0.156, 8.238], [-4.585, 5.139, 8.238], [-10.519, -1.402, 8.238], [-5.304, 2.647, 8.238], [-8.272, -0.623, 7.038], [-3.057, 3.426, 7.038], [-8.991, -3.114, 7.038], [-3.776, 0.934, 7.038], [0.0, 0.0, 7.038], [-7.552, 1.869, 7.038], [-4.495, -1.557, 7.038], [-2.338, 5.918, 7.038], [-6.833, 4.36, 7.038]]}}], "notes_on_the_results": {"notes": ["the sheet is polar, so its ionisation energy and affinity are those of the side that faces the contact; on the free sheet's far side the vacuum level differs from that side's by −0.74 eV, in r²SCAN+rVV10", "the sheet is chemically bound, by over 1 J/m², so mixed states may lie in its gap, and the barriers only say where the free sheet's edges would lie"]}, "run_times": ["starting structure from the learned potential PET-MAD, 2 runs (84 to 93 atoms): 79 to 94 s each on 16 vCPUs (AMD EPYC).", "r²SCAN+rVV10 relaxation in our DFT code, 2 runs (84 to 93 atoms): 567 to 684 s each on 16 vCPUs (AMD EPYC).", "r²SCAN+rVV10 single point in our DFT code, 2 runs (84 to 93 atoms): 118 to 139 s each on 60 vCPUs (AMD EPYC).", "r²SCAN+rVV10 single points on the whole and its two parts in our DFT code, 2 runs (84 to 93 atoms): 136 to 271 s each on 16 vCPUs (AMD EPYC).", "single point in r²SCAN+rVV10, in our DFT code, 2 runs (54 to 63 atoms): 69 to 104 s each on 16 vCPUs (AMD EPYC, Intel Xeon)."]}